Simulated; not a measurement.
{"formula": "LiBaScF6", "space_group": "P-31c", "property": "relaxed structure and formation energy", "method": {"name": "r²SCAN", "program": "dft", "known_error": "On oxides and halides in our tests, it missed measured formation enthalpies by 0.07 eV per atom and volumes by 1% on average. Its competing phases and elements may have used any of our builds. Put on one zero, their energies agreed within 0.13 meV per atom in nine of ten, but about one magnetic run in fifty ended in another state."}, "notes": ["A learned potential took the relaxation's first steps, and DFT finished it. No distortion of lower symmetry was looked for, except any that an order of spins or orbitals brings, so the crystal may be unstable against one.", "The hull is built from a list of measured and predicted phases of these elements, in the same method. Most of those were relaxed by a learned potential and then loosely by DFT, which in a few left the potential's cell as it was.", "In our tests the cohesive energies of 22 transition metals missed by 0.4 eV per atom on average, and a compound carries its elements' errors in proportion.", "The formation energy is relative to bcc Li, bcc Ba, hcp Sc (ferromagnetic in r²SCAN, unlike the real metal; the moments lower that metal by about 40 meV per Sc atom) and F₂ molecules.", "Our list of phases has no other structure of this formula, so none was compared.", "The gap of a halide in r²SCAN is typically 25 to 35% too narrow, by our tests."], "structure": {"cell": {"a": 5.343, "c": 11.206}, "sites": [["Li", "2c", "1/3", "2/3", 0.25], ["Ba", "2b", 0, 0, 0], ["Sc", "2d", "2/3", "1/3", 0.25], ["F", "12i", 0.0032, 0.3801, 0.648]], "relaxed_in": "r²SCAN", "before_relaxation": {"source": "a calculated one from the Alexandria database", "space_group": "P-31c", "cell": {"a": 5.449, "c": 11.249}, "sites": [["Li", "2c", "1/3", "2/3", 0.25], ["Ba", "2b", 0, 0, 0], ["Sc", "2d", "2/3", "1/3", 0.25], ["F", "12i", 0.0067, 0.3812, 0.6475]]}}, "values": {"formation_energy_eV_per_atom": -3.993, "energy_above_hull_meV_per_atom": 39, "cohesive_energy_eV_per_atom": 5.43, "band_gap_eV": 7.92, "gap_is_direct": false, "least_direct_gap_eV": 7.95, "density_g_per_cm3": 3.63, "volume_Å3_per_atom": 15.39, "magnetic_order": "none", "dimensions_of_bonding": 3, "is_polar": false, "nearest_neighbours_Å": {"Sc–F": 2.02, "Li–F": 2.04, "Ba–F": 2.62}, "neighbours": {"Li": "6 F at 2.04 Å [LiF₆ octahedron, angles 80 to 98°]", "Ba": "6 F at 2.62 Å [BaF₆ octahedron, angles 84 to 96°]", "Sc": "6 F at 2.02 Å [ScF₆ octahedron, angles 81 to 98°]", "F": "1 Sc at 2.02 Å, 1 Li at 2.04 Å and 1 Ba at 2.62 Å"}, "shortest_distances_of_other_pairs_Å": {"Li–Sc": 3.08}, "lowest_mixture_of_other_formulas": [{"formula": "Ba3Sc2F12", "space_group": "P4/mbm", "share_of_atoms": 0.63, "formation_energy_eV_per_atom": -4.279, "structure_is_by_analogy": true}, {"formula": "LiScF4", "space_group": "I4_1/a", "share_of_atoms": 0.222, "formation_energy_eV_per_atom": -3.904, "structure_is_from": "the Materials Project"}, {"formula": "LiF", "space_group": "Fm-3m", "share_of_atoms": 0.148, "formation_energy_eV_per_atom": -3.171, "structure_is_from": "the Materials Project"}], "energy_above_that_mixture_meV_per_atom": 39}, "notes_on_the_results": {"notes": ["Through its 6 F, Li shares edges with 3 Sc, and corners with 6 Ba. Through its 6 F, Ba shares corners with 6 Li and 6 Sc. Through its 6 F, Sc shares edges with 3 Li, and corners with 6 Ba.", "No moments survive from a start with parallel spins.", "The band gap is indirect, from Γ to a point near k = (0.38, 0.25, 0.17). The least direct gap lies at M. Here k is in the reciprocal axes of the conventional cell."]}, "run_times": {"relaxation_and_ground_state": ["The learned potential PET-MAD, first guess at the structure, which DFT may not use (18 atoms): 12 s on 4 vCPUs (AMD EPYC).", "r²SCAN single point, 2 runs (18 atoms): 15 s (48 k-points, spin-polarised) and 20 s (196 k-points) on 4 vCPUs (Intel Xeon).", "r²SCAN relaxation (18 atoms, 48 k-points, 5 steps): 18 s on 4 vCPUs (Intel Xeon).", "r²SCAN single point with band energies, 2 runs (18 atoms, 48 k-points): 21 s (bands at 33 k-points) and 23 s (bands at 36 k-points) on 4 vCPUs (Intel Xeon).", "Together these used 7.3 vCPU-minutes."]}}